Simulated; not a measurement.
{"formula": "La5ScZn4", "space_group": "P4/mmm", "property": "barrier to an atom's migration", "of": {"atom": "La", "mechanism": "interstitial", "path": "the easiest that leads in all three directions"}, "method": {"name": "r²SCAN in a supercell, on paths from nudged elastic bands in the learned potential PET-OMat", "program": "The DFT code, with UPET 0.3.1 and ASE 3.30 for the paths", "known_error": ""}, "notes": ["The barrier is the least energy, above the lowest form of one isolated interstitial, at which the hops that were found join into one network in three directions. The energy to make the interstitial, its binding to other defects, and zero-point motion are left out.", "The supercell has 90 atoms and repeats every 11.3 Å, with the crystal's lattice held. The interstitial is neutral, since the crystal is a metal.", "The potential's own figures, the hops' lengths and the size corrections come from structures that the learned potential PET-OMat relaxed and DFT didn't. The potential was trained on PBE.", "Each energy has its own size correction, for the strain between the defect and its periodic copies, which the potential finds in a cell of 180 atoms.", "PET-OMat takes no spins as input, and learned mostly from parallel ones.", "The search follows a limited number of forms and hops, and can miss a lower path.", "Fixed settings of the search for hops, unless a run says otherwise: BFGS relaxes the defect's forms to 0.015 eV/Å or for 150 steps, whichever comes first. Each hop is first relaxed halfway along, in up to 5 of the roomiest ways past the atoms in between. Only hops that may bear on a barrier, and a few more, get a band, by one of those ways. Another way gets one only if its middle lies below that band's top, so a lower way can be missed. A band starts with 5 to 9 images between its ends, and has springs of 1 eV/Å² and the improved tangent. FIRE moves it to 0.3 eV/Å or for 25 steps, and then, with its top image climbing and looser limits for the others, to 0.04 eV/Å or for 80 steps. A band that passes a resting place is split there. A top image that hasn't settled is then moved on its own, by BFGS. A hop is given up if its ends relax to other places, if over 0.12 eV/Å is left on its top image, or if an atom jumps over 2.2 Å between images. In a larger cell BFGS relaxes each form and saddle to 0.01 eV/Å or for 110 steps, with a saddle kept from moving along its unstable mode, or along its band if none is found. It counts as lost there if its fastest atom's distance to one of its 4 nearest neighbours changes by over 0.3 Å. Any band still running 120 minutes into the search is stopped, and so is any relaxation at 180 minutes.", "Fixed settings of the denser bands in PET-OMat: up to 12 hops that still have no saddle, and may decide the easiest path or the barrier that was asked for, get such bands from two starts, and keep the lower. Those have 7 to 35 images between their ends, whatever number the run has set, and springs of 5 eV/Å². FIRE moves them whole for up to 250 steps, and only then do their top images climb, by BFGS. They are given up 220 minutes into the search, and in this potential the search's other two limits on time are 180 minutes longer than usual.", "Fixed settings of DFT's correction of a hop: it takes up to 10 quasi-Newton steps, which start from the potential's force constants and move no atom over 0.2 Å. They end once the next is predicted to change the energy by under 0.02 eV, or 0.06 after the last that is allowed, and that change is added. A saddle whose first forces reach 0.15 eV/Å (rms) is also tested by a step off it, if any step is left.", "The remaining notes are on the crystal's structure and ground state.", "r²SCAN can give a metal moments that are too large, or that the real one lacks, and can choose the wrong order."], "caution": "Some of these results are doubtful; see the notes after them.", "values": {"barrier_in_all_three_directions_eV": 1.04, "hops_calculated_in_DFT": [{"between": "form C and form D", "atoms_move_in_step": false, "atoms_move_by_Å": [3.36, 2.77], "saddle_above_the_lowest_form_eV": 0.88}, {"between": "form B and form C", "atoms_move_by_Å": [2.81, 2.54], "saddle_above_the_lowest_form_eV": 0.97}, {"between": "form D and form D", "length_Å": 4.67, "direction": "along c", "saddle_above_the_lowest_form_eV": 1.04}], "energy_above_the_lowest_form_eV": {"form B": 0.0, "form A": 0.06, "form C": 0.3}, "neighbours_of_the_moving_atom": {"at_the_limiting_saddle": "3 Zn at 2.84 to 3.06 Å and 2 La at 2.87 to 3.09 Å", "nearest_other_atom_there": "Zn at 3.38 Å"}, "size_correction_in_the_barrier_eV": -0.01, "by_the_learned_potential_alone": {"barrier_in_all_three_directions_eV": 0.98, "energies_along_the_limiting_hop_without_size_correction_eV": [0.53, 0.7, 0.74, 0.84, 0.84, 0.95, 1.03, 1.02, 1.01, 1.03, 0.85, 0.83, 0.89, 0.57], "limiting_hop_bows_by_Å": 1.0}}, "structure": {"cell": {"a": 3.764, "c": 19.372}, "sites": [["La", "1a", 0, 0, 0], ["La", "2g", 0, 0, 0.1932], ["La", "2g", 0, 0, 0.3828], ["Sc", "1d", 0.5, 0.5, 0.5], ["Zn", "2h", 0.5, 0.5, 0.0961], ["Zn", "2h", 0.5, 0.5, 0.292]], "relaxed_in": "r²SCAN", "starting_structure": "a calculated one from the Alexandria database"}, "ground_state": {"method": "r²SCAN", "program": "dft", "energy_above_hull_meV_per_atom": 50, "magnetic_order": "ferromagnetic", "kind_of_order_is_decided_in_this_method": false}, "notes_on_the_results": {"notes": ["As the potential relaxes it, without DFT, the interstitial can rest in several forms. Form A is at (0.00, 0.50, 0.46), with 2 Sc at 2.76 Å and 2 La at 2.89 Å. Form B, which is 0.02 eV higher, is at (0.00, 0.30, 0.50), with 2 Sc at 2.75 Å and 2 La at 2.98 Å. Form C, which is 0.15 eV higher, is at (0.45, 0.48, 0.31), with 1 Zn at 3.06 Å, 8 La at 3.41 to 3.82 Å and 1 Sc at 3.50 Å (1 atom of Zn has moved 3.5 Å). Form D, which is 0.50 eV higher, is at (0.39, 0.50, 0.12), with 4 La at 3.05 to 3.53 Å and 5 Zn at 3.21 to 3.70 Å (2 atoms of Zn have moved up to 2.9 Å).", "The potential's figures are counted from its own lowest form, which it puts 0.02 eV below the one that is lowest in r²SCAN.", "As the potential relaxes it, form C has equivalent places 0.6 Å apart, which the search counts as one. No saddle was sought for the step between them, so if the path needs that step, the barrier may be higher.", "In the potential, and before any correction for the cell's size, the limiting hop has a resting place on the way, 0.21 eV below the saddle.", "The supercell's net moment is 5.6 μB with the interstitial at rest, and 6.0 at the saddle. Each was started from one pattern of spins, and other states of the spins or orbitals, which weren't searched, could shift the barrier.", "On the potential's interstitial and saddle, r²SCAN found forces of 0.07 eV/Å (rms). Relaxing them in r²SCAN moved atoms by up to 0.11 Å. That took 1 step for the interstitial and 1 step for the saddle.", "Of 40 candidate hops, the potential has a finished band for 33. The search dropped 2 of the 40 beforehand, for lying over about 5 eV halfway or for sliding to another resting place. With no correction for the cell's size, it has the limiting hop's top at 1.03 eV. The lowest hops that this calculation left to the potential are one from form B to form A, of 1.05 Å in the ac plane, with its top at 0.07 eV; one from form A to form A, of 3.76 Å along a, at 0.23 eV; one from form A to form A, of 2.65 Å along ⟨110⟩, at 0.46 eV. Those with no finished band include one from form A to form C, in which 2 atoms move, by 2.81 and 2.43 Å, whose roughly relaxed middle lies at 0.46 eV.", "The easiest path, which crosses the crystal along a, or along a like direction in a separate row, takes 0.24 eV, by a calculation that rests partly on structures which only the potential relaxed.", "In the supercell the potential has 0.23 eV for the saddle that limits its own easiest path, and on the same structures, with no atom moved, a second potential, MACE-MPA-0, has 0.10 eV.", "The remaining notes are on the crystal's structure and ground state.", "The magnetic order is undecided, since the lowest states are too close to rank with confidence."]}, "run_times": {"this_property": ["The learned potential PET-OMat, relaxations and nudged elastic bands for an interstitial's hops, then single points of the smaller cell in MACE-MPA-0 (91 atoms, at least 33 paths, minima and saddles relaxed again with 181 atoms): 2.6 h on 16 vCPUs (AMD EPYC).", "The learned potential PET-OMat, finite-difference Hessian to precondition DFT's steps, 6 runs (91 atoms): 48 to 63 s each on 4 vCPUs (AMD EPYC), summing to 5.8 min.", "r²SCAN single point, 4 runs (91 atoms, 36 k-points, spin-polarised): 26 to 31 min each on 16 vCPUs (Intel Xeon), summing to 1.9 h.", "r²SCAN single point, 8 runs (91 atoms, 36 k-points, spin-polarised): 28 to 47 min each on 32 vCPUs (Intel Xeon), summing to 4.6 h.", "Together these used 218 vCPU-hours."]}}